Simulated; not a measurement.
{"formula": "AgSbSe2", "space_group": "R-3m", "property": "electric field gradients and quadrupole couplings", "method": {"name": "r²SCAN", "program": "dft", "known_error": "In our tests on 74 crystals, 83 quadrupole couplings of various elements lay typically 10% from the measured ones, and within 25% four times in five, though small ones can be far off."}, "notes": ["The gradients are for atoms at rest. Vzz is the tensor's principal value of largest size. A coupling is the size of eQVzz/h, for the isotope's tabulated quadrupole moment Q (Stone, IAEA, INDC(NDS)-0833, 2021).", "Spin–orbit coupling is left out, which can move the gradients at and beside Sb. In our tests it moved some heavy elements' by next to nothing, and Bi's in Bi₂Se₃ by over half.", "The remaining notes are on the crystal's structure and ground state.", "r²SCAN puts Cu's and Ag's filled d levels too high, so such a compound's gap is typically 0.6 to 1.1 eV too narrow, and can close."], "caution": "Some of these results are doubtful; see the notes after them.", "values": {"sites": {"Ag": {"Vzz_1e21_V_per_m2": 0.25, "asymmetry": 0.0}, "Sb": {"Vzz_1e21_V_per_m2": 0.37, "asymmetry": 0.0, "Vzz_axis": "along c", "isotope": "121Sb", "quadrupole_coupling_size_MHz": 4.87, "highest_NQR_line_MHz": 1.46}, "Se": {"Vzz_1e21_V_per_m2": 0.35, "asymmetry": 0.0}}}, "structure": {"cell": {"a": 4.098, "c": 19.677}, "sites": [["Ag", "3a", 0, 0, 0], ["Sb", "3b", 0, 0, 0.5], ["Se", "6c", 0, 0, 0.2517]], "relaxed_in": "r²SCAN", "starting_structure": "a calculated one from the Materials Project"}, "ground_state": {"method": "r²SCAN", "program": "dft", "energy_above_hull_meV_per_atom": 31, "magnetic_order": "none"}, "notes_on_the_results": {"notes": ["By Löwdin's projections, Sb's p orbital along the axis of Vzz holds 0.81 electrons, and the two across it 0.82 each on average. These counts move charge from anions to cations, so they compare only between sites with like neighbours, and to about 0.03 electron. In our tests an imbalance of under 0.2 electron followed the gradient poorly.", "At Ag and Se, a coarser mesh of k-points may change the gradient by up to a quarter, or by 0.04 × 10²¹ V/m² where it is small.", "The remaining notes are on the crystal's structure and ground state.", "The crystal lies 31 meV per atom above another structure of this formula, one built by analogy in space group C2/c."]}, "run_times": {"this_property": ["r²SCAN single point with electric field gradients (4 atoms, 10,976 k-points): 15 s on 16 vCPUs (AMD EPYC).", "r²SCAN single point with electric field gradients (4 atoms, 4,000 k-points): 23 s on 4 vCPUs (AMD EPYC).", "r²SCAN single point (4 atoms, 2,560 k-points): 25 s on 4 vCPUs (AMD EPYC).", "Together these used 7.2 vCPU-minutes."]}}